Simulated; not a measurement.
{"material": "amorphous Si₇₀Al₂₄B₆ oxynitride with 68% N", "nominal_atomic_percent": {"Al": 10.08, "B": 2.52, "N": 39.44, "O": 18.56, "Si": 29.4}, "how_its_cells_were_made": "The learned potential PET-MAD-S 1.6 cooled 6 melts of about 100 atoms (starting temperature 3900 to 4200 K) at 110 to 120 K/ps, with its pressure corrected to DFT's, to 45% of their starting temperature, and then to 300 K in a few ps. VASP, in r²SCAN+rVV10 without spin, then relaxed each glass's atoms and volume at 0 K. Springs kept the hot anions from pairing. So fast a quench leaves more disorder than a real glass has, and the composition may really crystallise or unmix.", "cell": "Number 1 of 6. One cell's values scatter about the glass's.", "atoms_in_the_cell": {"Al": 10, "B": 3, "N": 39, "O": 19, "Si": 29}, "structure": {"method": "A learned potential's quench, last relaxed in r²SCAN+rVV10 by our DFT code.", "cubic_cell_side_angstrom": 10.285, "positions_angstrom": {"Al": [[6.95, 7.2, 10.26], [1.25, 8.6, 3.01], [5.08, 10.2, 1.44], [1.64, 3.41, 2.41], [4.15, 4.45, 0.67], [9.9, 6.13, 6.53], [8.55, 4.48, 1.32], [9.67, 7.12, 0.72], [2.84, 10.04, 8.92], [2.94, 6.19, 3.26]], "B": [[3.41, 1.61, 3.97], [0.68, 9.72, 5.64], [3.91, 7.31, 9.46]], "N": [[5.28, 9.21, 3.03], [8.99, 10.02, 7.7], [5.4, 3.98, 2.03], [9.25, 6.11, 4.84], [2.45, 2.63, 4.02], [1.37, 1.0, 8.81], [3.65, 0.84, 2.72], [2.9, 8.13, 8.85], [2.81, 8.69, 4.12], [0.03, 2.07, 3.41], [4.27, 10.15, 7.75], [6.33, 1.24, 1.27], [2.34, 3.73, 8.55], [7.58, 7.93, 3.82], [4.01, 0.77, 5.06], [6.43, 1.11, 6.49], [6.55, 6.12, 6.07], [8.71, 7.36, 7.26], [1.3, 6.18, 7.22], [3.81, 4.97, 6.88], [8.36, 2.87, 5.25], [4.98, 3.72, 9.47], [1.13, 10.15, 1.92], [6.75, 8.94, 0.99], [9.23, 2.25, 8.02], [8.63, 10.17, 2.63], [7.83, 3.56, 10.18], [4.5, 5.86, 4.17], [0.65, 0.89, 6.01], [3.69, 6.16, 10.22], [0.05, 9.1, 4.51], [9.07, 1.09, 0.57], [6.8, 5.85, 8.97], [9.98, 4.54, 2.72], [8.85, 4.88, 7.26], [2.23, 2.34, 0.9], [1.57, 8.86, 6.57], [4.28, 7.69, 6.36], [2.64, 4.9, 1.88]], "O": [[3.54, 10.24, 0.36], [10.17, 7.38, 2.45], [1.11, 3.64, 6.04], [0.79, 6.29, 0.17], [0.43, 8.39, 8.84], [0.13, 3.26, 10.11], [1.47, 6.17, 4.17], [7.99, 0.01, 5.16], [7.11, 5.26, 3.64], [6.84, 3.43, 7.65], [6.57, 8.88, 7.28], [5.82, 6.7, 1.95], [8.59, 8.06, 9.86], [4.15, 2.44, 7.1], [8.23, 6.16, 1.05], [7.95, 3.13, 2.48], [6.23, 1.96, 3.83], [5.21, 7.87, 9.17], [2.42, 7.45, 1.99]], "Si": [[2.5, 0.76, 1.43], [4.7, 1.05, 6.62], [9.17, 8.46, 8.38], [7.61, 6.41, 4.7], [7.19, 1.62, 5.06], [6.61, 4.14, 9.14], [2.91, 8.39, 5.72], [8.37, 3.35, 7.01], [1.13, 2.27, 5.04], [2.25, 6.25, 0.83], [10.26, 6.06, 3.54], [7.61, 6.05, 7.5], [10.0, 0.8, 2.12], [6.43, 8.16, 2.54], [4.81, 6.03, 5.88], [5.63, 5.36, 2.99], [2.04, 4.66, 7.09], [0.04, 0.97, 7.67], [1.56, 2.58, 9.59], [9.03, 2.46, 9.75], [9.11, 3.28, 3.68], [8.72, 9.23, 4.02], [7.68, 0.18, 1.21], [7.51, 10.1, 6.83], [4.99, 8.63, 7.68], [6.34, 2.58, 2.28], [4.03, 9.84, 3.83], [4.03, 3.71, 8.08], [1.57, 7.69, 7.93]]}}, "density": {"method": "The volume that VASP's r²SCAN+rVV10 gave after the learned potential's quench.", "known_error": "It was 4% from the measured density (root mean square) in 45 oxide glasses and dense films.", "g_per_cm3": 3.0}, "thermal_conductivity": {"method": "Calculated by the harmonic theory of Allen and Feldman, in r²SCAN+rVV10 without spin, by our plane-wave PAW DFT code. That relaxed the cell's atoms again at its volume, to 0.003 eV/Å, and found its force constants by perturbation theory, at 500 eV and Γ. They were interpolated to 4×4×4 wavevectors, with the long-ranged forces of the Born charges. A mode's diffusivity sums its couplings to the others by the heat flux, and we gave that sum's delta function a Gaussian's standard deviation of 1.8 meV, which is four spacings of the lower half of the modes. The modes have Bose–Einstein statistics, and the structure is frozen at every temperature. Anharmonicity, the long free paths of sound waves, any electrons' heat and a film's interfaces are left out.", "known_error": "It usually reads low, and it failed its check on films. For about 55 bulk oxide glasses at room temperature, it gave a median 0.8 of the measured value, and 0.65 to 1.1 for eight in ten. About a quarter of those were measured as diffusivities, which we multiplied by our own heat capacities. For 19 oxide and nitride films the median was 0.8 too, but that range was 0.5 to 1.6, and it predicted the changes between one laboratory's films no better than assuming none. In–Zn and In–Ga–Zn oxides read 0.45 to 0.75, and no oxide of Hf or Zr could be checked. Other temperatures are nearly unchecked, and the cold values can be much lower still, as Si₃N₄'s was at 100 K.", "cautions": ["Some of these results are doubtful; see the notes after them."], "at_300_k_w_per_m_k": 1.37, "along_x_y_and_z_at_300_k_w_per_m_k": [1.42, 1.36, 1.31], "by_temperature_w_per_m_k": {"100 K": 0.516, "150 K": 0.827, "200 K": 1.06, "250 K": 1.24, "300 K": 1.37, "400 K": 1.54, "500 K": 1.65, "600 K": 1.71}, "notes_on_the_results": {"cautions": ["In this cell, halving or doubling the Gaussian changes the value at 100 K by 10%."]}}, "dielectric_response": {"method": "Perturbation theory in r²SCAN+rVV10 by our DFT code, on a shifted 2×2×2 mesh, with the ions' part from the harmonic modes at Γ. One soft mode can dominate that part in a cell.", "known_error": "These weren't themselves checked against measurements. In 356 oxide cells both constants were a median 2% above those of a method in VASP, whose static constant erred by about 25% against measured oxides. That one was 1.6 to 1.8 times too high for five of nine films with much La or Zr, and only 0.4 to 0.6 of the four highest measured constants, those of Nb₂O₅, SrTa₂O₆, LaLuO₃ and a bismuth borate.", "electronic_dielectric_constant": 3.67, "static_dielectric_constant": 8.85, "mean_born_charges_e": {"Al": 2.9, "B": 2.09, "N": -2.34, "O": -2.01, "Si": 3.25}}, "run_times": ["r²SCAN+rVV10 relaxation, perturbation theory with a field and Allen–Feldman sums in our DFT code (100 atoms): 344 s on 16 vCPUs (AMD EPYC)."]}